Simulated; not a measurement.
{"formula": "CrSbPoO6", "space_group": "P-31c", "property": "Mössbauer parameters", "of": {"nucleus": "121Sb"}, "method": {"name": "r²SCAN", "program": "dft", "known_error": "In our tests its isomer shifts missed 16 measured ones by 0.5 mm/s on average, and its quadrupole couplings missed 83 measured ones of various elements, three of them Sb's, by 10% in the median."}, "notes": ["The parameters are for atoms at rest. Velocities are for the γ ray of 37.13 keV. They are calculated without the U, on the structure and in the magnetic order that r²SCAN+U gave. The coupling is eQVzz, for the ground level's tabulated quadrupole moment Q of −543 mb (Stone, IAEA, INDC(NDS)-0833, 2021).", "The hyperfine field rests on the calculated magnetic order, leaves out its orbital and dipolar parts, and isn't given as a value. At Sb in Pd₂MnSb it was 15% too large (Phys. Rev. C 13, OSTI 7362589).", "The isomer shift is against InSb, from the density at the nucleus by a straight line that is fitted to the measured shifts of 16 sites. In our tests that line put InSb itself at +0.47 mm/s, and not at zero. How well it ranks similar crystals hasn't been tested.", "Spin–orbit coupling is left out, which can move the gradients at and beside Sb and Po. In our tests it moved some heavy elements' by next to nothing, and Bi's in Bi₂Se₃ by over half.", "The gradients are those of the magnetic state, whose order, uneven filling of the orbitals or slight distortion can give a site a gradient or an asymmetry that the structure's symmetry forbids.", "The remaining notes are on the crystal's structure and ground state.", "Nearly all the compounds of Po from which the hull is built are copies of like elements' compounds, so a missing competing phase is likelier than usual.", "Without spin–orbit coupling, the gap in r²SCAN+U of a compound of Pb, Bi or Po can be far wider than the real one, as it is in PbTe and Bi₂Te₃.", "With spin–orbit coupling a gap in r²SCAN+U is usually too narrow, so it needn't be nearer the real one than the gap without.", "r²SCAN+U can choose the wrong magnetic order, or give one to a crystal that really has none."], "caution": "The crystal's structure or ground state is in some doubt; see the notes after the results.", "values": {"sites": {"Sb": {"isomer_shift_mm_per_s": 7.65, "quadrupole_coupling_mm_per_s": -1.75, "Vzz_1e21_V_per_m2": 3.98, "asymmetry": 0.01, "Vzz_axis": "along c", "contact_hyperfine_field_T": null}}}, "structure": {"cell": {"a": 5.188, "c": 9.496}, "sites": [["Cr", "2c", "1/3", "2/3", 0.25], ["Sb", "2d", "2/3", "1/3", 0.25], ["Po", "2b", 0, 0, 0], ["O", "12i", -0.0002, 0.3577, 0.1366]], "relaxed_in": "r²SCAN+U (U = 1 eV on Cr)", "starting_structure": "a guess, made by putting other elements into another crystal's structure, with its cell estimated from like compounds, by learned potentials and a fit to DFT's volumes"}, "ground_state": {"method": "r²SCAN+U", "program": "dft", "energy_above_hull_meV_per_atom": 17, "magnetic_order": "antiferromagnetic"}, "notes_on_the_results": {"notes": ["At Sb the calculation gives a contact hyperfine field of size 14.0 T.", "By Löwdin's projections, Sb's valence shell holds 1.01 s and 1.79 p electrons, of which the p orbital along the axis of Vzz holds 0.59 electrons, and the two across it 0.60 each on average. These counts move charge from anions to cations, so they compare only between sites with like neighbours, and to about 0.03 electron. In our tests an imbalance of under 0.2 electron followed the gradient poorly. In a few test crystals an s electron was worth about −19 mm/s of shift, and a p electron +1.", "The remaining notes are on the crystal's structure and ground state.", "The ground state's band edges weren't searched for again with spin–orbit coupling, so its gap with that may be too wide."]}, "run_times": {"this_property": ["r²SCAN single point, 3 runs (36 atoms, spin-polarised): from 19 s (24 k-points) to 45 s (90 k-points) on 16 vCPUs (Intel Xeon), summing to 1.8 min.", "r²SCAN single point with electric field gradients (36 atoms, 90 k-points, spin-polarised): 41 s on 16 vCPUs (Intel Xeon).", "Together these used 39 vCPU-minutes."]}}